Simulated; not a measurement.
{"formula": "Eu2BrClF2", "space_group": "P4mm", "property": "magnetic ordering temperature, exchange couplings and magnons", "method": {"name": "r²SCAN+U (U = 5.4 eV on Eu) linear response, with a classical Monte Carlo", "program": "The DFT code and UppASD 6.0.2", "known_error": "It gave 0.5 to 2.9 times the measured one, and came within a quarter for none."}, "notes": ["These values belong to the calculated collinear order, which may well not be the real one, and another order would have others.", "The spins are turned slightly, with all the electrons free to relax, and the energy is mapped on E = −Σ J e·e over pairs of unit vectors, so a positive J favours parallel spins.", "The model leaves out anisotropy, which can hold a collinear order against a small gain.", "The Curie–Weiss temperature is much rougher than an ordering temperature, and can have the wrong sign where couplings compete.", "A coupling's neighbours are the number of such pairs that an atom of its first site has, on average.", "With the same couplings, quantum spins S would have mean-field and Curie–Weiss temperatures (S + 1)/S times as large as these classical ones.", "The model leaves out the spins' dipolar energy, which matters where they order at a few kelvin.", "With a U the couplings and magnons may still be too strong. Classical spins order too low, which can hide that in the temperature.", "An element's sites are numbered as they come in the structure.", "The remaining notes are on the crystal's structure and ground state.", "r²SCAN can make the volume of a compound of divalent Eu 5% too small.", "r²SCAN puts europium's filled 4f states too high, so the real gap may be much wider than r²SCAN's.", "r²SCAN can choose the wrong magnetic order, or give one to a crystal that really has none."], "caution": "Some of these results are doubtful; see the notes after them.", "values": {"curie_temperature_K": null, "mean_field_temperature_K": null, "curie_weiss_temperature_K": 1.1, "model_keeps_the_order": false, "magnon_bandwidth_meV": null, "mean_spins_with_what_they_induce_μB": {"Eu1": 7.0, "Eu2": 7.0}, "chief_couplings": [{"pair": "Eu1–Eu2", "distance_Å": 4.07, "neighbours": 4, "J_meV": -0.06}, {"pair": "Eu1–Eu2", "distance_Å": 5.29, "neighbours": 4, "J_meV": 0.09}, {"pair": "Eu1–Eu1", "distance_Å": 4.13, "neighbours": 4, "J_meV": 0.05}, {"pair": "Eu1–Eu1", "distance_Å": 5.84, "neighbours": 4, "J_meV": 0.02}, {"pair": "Eu2–Eu2", "distance_Å": 4.13, "neighbours": 4, "J_meV": -0.02}, {"pair": "Eu2–Eu2", "distance_Å": 5.84, "neighbours": 4, "J_meV": -0.01}]}, "structure": {"cell": {"a": 4.127, "c": 7.238}, "sites": [["Eu", "1a", 0, 0, 0], ["Eu", "1b", 0.5, 0.5, 0.3911], ["Br", "1a", 0, 0, 0.5595], ["Cl", "1b", 0.5, 0.5, 0.857], ["F", "2c", 0.5, 0, 0.1982]], "relaxed_in": "r²SCAN", "starting_structure": "a calculated one, made by putting other elements into a structure from the Materials Project or the Crystallography Open Database and relaxing it with the learned potential PET-OMat"}, "ground_state": {"method": "r²SCAN", "program": "dft", "energy_above_hull_meV_per_atom": 6, "magnetic_order": "ferromagnetic", "kind_of_order_is_decided_in_this_method": false}, "notes_on_the_results": {"notes": ["Europium's couplings are weak, so they can be sensitive to the PAW data, to the U, and to the orbitals on which that acts, which here are orthogonalised pseudo-atomic ones.", "In this calculation it is an insulator.", "All of one atom's couplings add up to: Eu1 +0.49, Eu2 +0.07 meV. The model fades them out between 7 and 14 Å, and each sum is of the faded ones, though the chief couplings are given whole.", "Cooled in UppASD, the model ends in another collinear order, 0.18 meV per spin below this order. That gain is 56.0% of the cooled state's energy. In that state the Eu1–Eu2 pairs at 4.07 Å that are parallel in this order have a mean cosine of −1.00, and the Eu1–Eu1 pairs at 7.24 Å that are parallel in this order have a mean cosine of −1.00.", "In a classical Monte Carlo (UppASD) the cooled state orders at 1.9 K, against 2.6 K in mean field. Since that state isn't the collinear order that was calculated, neither of its temperatures is given as a value. Couplings from small turns may not hold so far from the calculated order, so they suggest only that turning some spins would lower it.", "The response is on a k-mesh of 144 points, with a smearing of 0.05 eV.", "The remaining notes are on the crystal's structure and ground state.", "The magnetic order is undecided, since the lowest states are too close to rank with confidence.", "The gap depends on the order: in r²SCAN and on the same k-points, another state, with opposed spins and no net moment, has a gap that is 0.15 eV wider."]}, "run_times": {"this_property": ["r²SCAN+U single point (6 atoms, 128 k-points, spin-polarised, light settings): 12 s on 4 vCPUs (Intel Xeon).", "r²SCAN+U single point with exchange couplings (6 atoms, 144 k-points, spin-polarised): 4.6 min on 4 vCPUs (Intel Xeon).", "UppASD, classical Heisenberg Monte Carlo temperature scan with the model's ground state (2 spins and 178 couplings per cell, supercells of some thousands of spins): 2.4 min on 2 vCPUs (AMD EPYC).", "Together these used 24 vCPU-minutes."]}}